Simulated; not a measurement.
{"formula": "Ag2In8Ga", "space_group": "C2/m", "property": "optical response and colour of a metal", "method": {"name": "r²SCAN", "program": "dft", "known_error": "In our tests on 21 metals, its reflectance near 633 nm missed the measured one by 4 percentage points in the median, but by 19 to 28 in copper, TiN and AuAl₂, and in an earlier test by 38 in VN."}, "notes": ["The spectrum is that of independent particles, without local fields or spin–orbit coupling. The free electrons' damping isn't calculated, but taken as 0.1 eV. The transitions between bands are smeared by 0.1 eV, and their lifetimes, which would smooth peaks and dips, are left out.", "A reflectance is a flat surface's at normal incidence, and the colour is that of its mirror reflection in daylight. They and ε are means over polarisations. The film is free-standing and has that mean ε, and the sunlight is AM1.5G. The sphere is far smaller than the wavelength, and a value for a range is a mean over photon energy.", "The lowest plasmon is taken as the first energy at which ε₁ rises through zero with an ε₂ under 2, or under 5 if that zero is sharp. The strongest peak of energy loss can lie far higher. Over 8 eV ε₁ often grazes zero, so the plasmon can be many eV wide, and another zero could have counted. Its energy hasn't been tested against measurement."], "structure": {"cell": {"a": 20.7, "b": 4.39, "c": 5.961, "beta": 84.32}, "sites": [["Ag", "4i", 0.2687, 0, 0.8527], ["In", "4i", 0.0954, 0, 0.6325], ["In", "4i", 0.1411, 0, 0.124], ["In", "4i", 0.2983, 0, 0.3622], ["In", "4i", 0.4629, 0, 0.7289], ["Ga", "2a", 0, 0, 0]], "relaxed_in": "r²SCAN", "starting_structure": "a calculated one from the Alexandria database"}, "values": {"unscreened_plasma_energy_of_free_electrons_eV": 6.45, "least_unscreened_plasma_energy_over_polarisations_eV": 6.06, "polarisation_of_plasmon_and_onset": "in the direction in which the crystal conducts best", "lowest_plasmon_eV": 10.95, "interband_onset_eV": null, "reflectance_percent": {"450 nm": 84, "550 nm": 86, "633 nm": 86, "650 nm": 86}, "permittivity_at_633_nm": {"ε1": -34, "ε2": 18}, "interband_ε2": {"0.5 eV": 197, "0.75 eV": 127, "1 eV": 70, "1.25 eV": 48, "1.5 eV": 35, "2 eV": 17, "3 eV": 5.6, "5 eV": 1.9}, "plasmonic_quality_−ε1/ε2_at_633_nm": 1.9, "colour_CIELAB": {"L*": 94, "a*": 0, "b*": 1, "C*": 1}, "sunlight_absorbed_by_an_opaque_piece_percent": 14, "daylight_through_a_10_nm_film_percent": 17, "width_of_hyperbolic_range_eV": 0.0, "absorption_of_a_small_sphere_in_water_um2_per_um3": {"400 to 700 nm": 6.1, "700 to 1350 nm": 1.4}, "mean_interband_ε2_from_800_to_2500_nm": 87}, "ground_state": {"method": "r²SCAN", "program": "dft", "energy_above_hull_meV_per_atom": 54, "magnetic_order": "none"}, "notes_on_the_results": {"notes": ["The free electrons' plasma energy is 6.45 eV (6.8 at 31° from a, 6.5 along b and 6.1 at 36° from c). The plasmon is given for light polarised in the direction in which the crystal conducts best. With the transitions between bands, the lowest plasmon lies at 10.95 eV, where that polarisation's ε₁ rises through zero and ε₂, with the free electrons' part, is 0.39.", "For light polarised in the direction in which the crystal conducts best, the ε₂ of the transitions between bands is already over 1 at 0.3 eV, the lowest energy that is looked at, so no onset is given. A clear window, in which it stays under 1 just above the plasmon, is looked for only where the plasmon lies under 5 eV.", "At 633 nm, depending on the polarisation, the reflectance runs from 83 to 88%, a contrast of 4 points by the unrounded values.", "The absorption of a small sphere of it in water has no strong, clear peak between 0.5 and 5 eV, but rises to 201 μm² per μm³ by 5 eV. The sphere's plasmon needs ε₁ near −3.5 and a small ε₂."]}, "run_times": {"this_property": ["r²SCAN single point with independent-particle optics (11 atoms, 240 k-points, 120-point k-mesh for the optics, 156 bands, k·p interpolation between the k-points): 74 s on 16 vCPUs (AMD EPYC)."]}}